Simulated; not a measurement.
{"formula": "Tl2SrPuCl8", "space_group": "P-1", "property": "orbital make-up of the electronic states", "method": {"name": "r²SCAN+U (U = 1 eV on Pu), with Löwdin's projections of the states", "program": "dft", "known_error": "We haven't tested it with a U on an f shell, and without a U another choice of orbitals often changes a share by 10 to 60% of itself, and typically moves a centre by 0.1 eV, or by 0.3 for an early metal's d and 0.7 for a metal's p."}, "notes": ["The DFT code projects the states on free atoms' orbitals, made orthogonal by Löwdin's method, and our own script averages over energy, so counts and shares are approximate.", "A shell's centre is the mean energy of the middle 80% of its filled states, over all its element's atoms, and its marks are the means around their 10% and 90% points. Its count includes its share of the bonds, so a formally empty shell has one too.", "Energies are from the valence-band top, and states are counted down to −12 eV, or −17 for Tl 6s, Tl 6p, Pu 6d and Cl 3p. A shell may have gaps between its marks, so its centre is a mean and needn't be a level. Weight in a distant band can pull a mark far out, and the centre too.", "The U lowers the filled states of the shell that it acts on and raises the empty ones, so these figures depend on its size.", "In reality the 5f states of Pu are much changed by spin–orbit coupling and by correlation, which are left out, so their figures are only a rough guide.", "The shares of the highest filled and the lowest empty state are means over any states that are degenerate with them. Those within 0.3 eV can differ, since a flatter band nearby can outweigh that state.", "The rest of the states lies in shells that aren't named, such as most elements' outer s, or in no orbital, as between the atoms. Most metals' empty p shells aren't projected on, so their neighbours' counts and shares take in part of that weight.", "The empty d shell of Sr is projected on for the shares, and not for the counts.", "The d shells of Sr and Pu are wide enough to take in part of the neighbours' states, so their weight in the filled states can be too high.", "These states are calculated without spin–orbit coupling, which would split Tl 6p.", "The remaining notes are on the crystal's structure and ground state.", "r²SCAN+U can choose the wrong magnetic order, or give one to a crystal that really has none."], "caution": "The crystal's structure or ground state is in some doubt; see the notes after the results.", "values": {"filled_shells": {"Tl 6s": {"electrons_per_atom": 1.9, "centre_eV": -2.85, "lower_mark_eV": -4.2, "upper_mark_eV": -0.1}, "Tl 6p": {"electrons_per_atom": 0.7, "centre_eV": null, "lower_mark_eV": null, "upper_mark_eV": -0.9}, "Pu 6d": {"electrons_per_atom": 2.2, "centre_eV": null, "lower_mark_eV": null, "upper_mark_eV": -2.3}, "Pu 5f": {"electrons_per_atom": 4.8, "centre_eV": -2.22, "lower_mark_eV": -2.9, "upper_mark_eV": -1.0}, "Cl 3p": {"electrons_per_atom": 5.4, "centre_eV": -1.93, "lower_mark_eV": -3.2, "upper_mark_eV": -0.8}}, "shares_within_0.3_eV_of_the_valence_band_top_percent": {"Cl 3p": 65, "Tl 6s": 27, "Pu 5f": 2, "Tl 6p": 2, "Sr 4d": 1, "Pu 6d": 1, "the rest": 1}, "shares_within_0.3_eV_of_the_conduction_band_bottom_percent": {"Pu 5f": 84, "Cl 3p": 14, "the rest": 2}, "shares_of_the_highest_filled_state_percent": {"Cl 3p": 65, "Tl 6s": 28, "Pu 5f": 3, "Tl 6p": 2, "Sr 4d": 1, "Pu 6d": 1, "the rest": 1}, "shares_of_the_lowest_empty_state_percent": {"Pu 5f": 92, "Cl 3p": 6, "the rest": 1}, "other_spins_edge_below_the_valence_band_top_eV": 0.01, "other_spins_edge_above_the_conduction_band_bottom_eV": 1.12, "top_and_bottom_have_opposite_spins": false}, "structure": {"cell": {"a": 6.463, "b": 7.333, "c": 8.788, "alpha": 90.75, "beta": 90.38, "gamma": 93.9}, "sites": [["Tl", "2i", 0.4876, 0.4901, 0.7513], ["Sr", "1a", 0, 0, 0], ["Pu", "1b", 0, 0, 0.5], ["Cl", "2i", 0.1204, 0.7899, 0.2737], ["Cl", "2i", 0.13, 0.7974, 0.7241], ["Cl", "2i", 0.3449, 0.1913, 0.4847], ["Cl", "2i", 0.3621, 0.2424, 0.0058]], "relaxed_in": "r²SCAN+U (U = 1 eV on Pu)", "starting_structure": "a calculated one from the Alexandria database"}, "ground_state": {"method": "r²SCAN+U", "program": "dft", "energy_above_hull_meV_per_atom": 68, "magnetic_order": "ferromagnetic", "kind_of_order_is_decided_in_this_method": false}, "notes_on_the_results": {"notes": ["Part of Tl 6p lies far down, among the s bands, which pull its lower mark down to −13.9 eV, and can pull its centre too, which comes out at −4.34 eV, so neither is given as a value.", "Part of Pu 6d lies far down, among the s bands, which pull its lower mark down to −14.4 eV, and can pull its centre too, which comes out at −5.45 eV, so neither is given as a value.", "The remaining notes are on the crystal's structure and ground state.", "The crystal's relaxation began in space group P2/m with 12 atoms in the primitive cell, and didn't keep that symmetry.", "The ground state's moments on plutonium are the spins alone, without the orbital moments that spin–orbit coupling brings. The real moments on plutonium, and their order, may be quite different, or they may vanish.", "The magnetic order is undecided, since the lowest states are too close to rank with confidence.", "The electrons with a U may settle in several states, and this is the lowest that a search found in this cell. An order of f orbitals can distort a crystal far more here than it really does."]}, "run_times": {"this_property": ["r²SCAN+U single point with density of states, 2 runs (12 atoms, 80 k-points, 504-point k-mesh for the density of states, spin-polarised): 2.5 to 2.6 min each on 16 vCPUs (Intel Xeon).", "Of these, the runs added for the analysis of the shells (methods run: r²SCAN+U) used 41 vCPU-minutes.", "Of these, the runs added for the analysis of the band edges (methods run: r²SCAN+U) used 40 vCPU-minutes.", "A calculation may also rest on runs that weren't added for it."]}}